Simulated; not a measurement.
{"series": "Ions by the loss of Et from GeHEtₙ, in the gas", "what_changes": "the number of Et ligands, n", "about": "These values are gathered from the members' own records, and the series may have further members that aren't given here. A pair of members is compared in the methods that have both. The methods disagree on it if two put it in opposite orders, each by more than any stated margin, and it's otherwise too close to tell if one is within that margin. Signs are counted likewise. A percentage is null where the mean size is within the margin. Agreement between methods doesn't show that they're right.", "quantities": [{"quantity": "the threshold at 0 K of dissociative attachment, with the electron on what is lost, in eV", "methods_and_checks": ["A threshold is the least energy that an electron has to bring for the parts at rest, with no barrier or resonance calculated, and a negative one means that the step gives out energy. Single points in PySCF, in a triple-zeta basis with diffuse functions (quadruple zeta for CCSD(T)), on ωB97X-D3(BJ) structures, with a shared spin–orbit shift and, unless the value is vertical, zero-point energy. A member may never have been made. Each ion has the lowest form that any start reached. Other isomers weren't searched for, and may lie lower. Thresholds of attachment aren't checked against measurements."], "members": [{"member": "e⁻ + GeHEt → GeH + C2H5⁻", "ωB97M-V": 2.76, "PBE0-D3(BJ)": 2.85, "r²SCAN-D4": 2.76, "B2GP-PLYP-D3(BJ)": 2.85, "CCSD(T)": 2.77}, {"member": "e⁻ + GeHEt2 → GeHEt + C2H5⁻", "ωB97M-V": 2.14, "PBE0-D3(BJ)": 2.39, "r²SCAN-D4": 2.39, "B2GP-PLYP-D3(BJ)": 2.31, "CCSD(T)": 2.22}, {"member": "e⁻ + GeHEt3 → GeHEt2 + C2H5⁻", "ωB97M-V": 3.47, "PBE0-D3(BJ)": 3.5, "r²SCAN-D4": 3.37, "B2GP-PLYP-D3(BJ)": 3.55, "CCSD(T)": 3.52}], "agreement": {"margin": 0.05, "all methods": {"on_each_member's_sign": {"agree": 3, "disagree": 0}, "on_each_pair's_order": {"agree": 3, "disagree": 0}}, "PBE0-D3(BJ) against ωB97M-V": {"on_each_member's_sign": {"agree": 3, "disagree": 0}, "on_each_pair's_order": {"agree": 3, "disagree": 0}, "mean_difference": 0.123, "mean_absolute_difference_as_percent_of_the_mean_size": 4.4, "mean_absolute_difference_in_changes_between_members_as_percent_of_their_mean_size": 16.5}, "r²SCAN-D4 against ωB97M-V": {"on_each_member's_sign": {"agree": 3, "disagree": 0}, "on_each_pair's_order": {"agree": 3, "disagree": 0}, "mean_difference": 0.05, "mean_absolute_difference_as_percent_of_the_mean_size": 4.2, "mean_absolute_difference_in_changes_between_members_as_percent_of_their_mean_size": 26.3}, "B2GP-PLYP-D3(BJ) against ωB97M-V": {"on_each_member's_sign": {"agree": 3, "disagree": 0}, "on_each_pair's_order": {"agree": 3, "disagree": 0}, "mean_difference": 0.113, "mean_absolute_difference_as_percent_of_the_mean_size": 4.1, "mean_absolute_difference_in_changes_between_members_as_percent_of_their_mean_size": 6.8}, "CCSD(T) against ωB97M-V": {"on_each_member's_sign": {"agree": 3, "disagree": 0}, "on_each_pair's_order": {"agree": 3, "disagree": 0}, "mean_difference": 0.0467, "mean_absolute_difference_as_percent_of_the_mean_size": 1.7, "mean_absolute_difference_in_changes_between_members_as_percent_of_their_mean_size": 5.3}}}, {"quantity": "the threshold at 0 K of dissociative ionisation, in eV", "methods_and_checks": ["A threshold is the least energy that an electron has to bring for the parts at rest, with no barrier or resonance calculated, and a negative one means that the step gives out energy. Single points in PySCF, in a triple-zeta basis with diffuse functions (quadruple zeta for CCSD(T)), on ωB97X-D3(BJ) structures, with a shared spin–orbit shift and, unless the value is vertical, zero-point energy. A member may never have been made. Each ion has the lowest form that any start reached. Other isomers weren't searched for, and may lie lower. The check that follows covers only the members that are marked as within it. On 16 measured thresholds of dissociative ionisation (of halomethanes, three hydrides and three carbonyls), ωB97M-V is off by a mean of 0.25 eV (2.1%), which passes the limit of 3% that was set beforehand, as do its trends."], "members": [{"member": "e⁻ + GeHEt → GeH⁺ + C2H5 + 2 e⁻", "ωB97M-V": 10.2, "PBE0-D3(BJ)": 10.3, "r²SCAN-D4": 10.32, "B2GP-PLYP-D3(BJ)": 10.24, "CCSD(T)": 10.31}, {"member": "e⁻ + GeHEt2 → GeHEt⁺ + C2H5 + 2 e⁻", "ωB97M-V": 10.06, "PBE0-D3(BJ)": 10.06, "r²SCAN-D4": 9.99, "B2GP-PLYP-D3(BJ)": 10.09, "CCSD(T)": 10.26}, {"member": "e⁻ + GeHEt3 → GeHEt2⁺ + C2H5 + 2 e⁻", "ωB97M-V": 9.73, "PBE0-D3(BJ)": 9.64, "r²SCAN-D4": 9.57, "B2GP-PLYP-D3(BJ)": 9.73, "CCSD(T)": 9.9}], "agreement": {"margin": 0.05, "all methods": {"on_each_member's_sign": {"agree": 3, "disagree": 0}, "on_each_pair's_order": {"agree": 2, "disagree": 0, "too_close_to_tell": 1}}, "PBE0-D3(BJ) against ωB97M-V": {"on_each_member's_sign": {"agree": 3, "disagree": 0}, "on_each_pair's_order": {"agree": 3, "disagree": 0}, "mean_difference": 0.00333, "mean_absolute_difference_as_percent_of_the_mean_size": 0.6, "mean_absolute_difference_in_changes_between_members_as_percent_of_their_mean_size": 40.4}, "r²SCAN-D4 against ωB97M-V": {"on_each_member's_sign": {"agree": 3, "disagree": 0}, "on_each_pair's_order": {"agree": 3, "disagree": 0}, "mean_difference": -0.0367, "mean_absolute_difference_as_percent_of_the_mean_size": 1.2, "mean_absolute_difference_in_changes_between_members_as_percent_of_their_mean_size": 59.6}, "B2GP-PLYP-D3(BJ) against ωB97M-V": {"on_each_member's_sign": {"agree": 3, "disagree": 0}, "on_each_pair's_order": {"agree": 3, "disagree": 0}, "mean_difference": 0.0233, "mean_absolute_difference_as_percent_of_the_mean_size": 0.2, "mean_absolute_difference_in_changes_between_members_as_percent_of_their_mean_size": 8.5}, "CCSD(T) against ωB97M-V": {"on_each_member's_sign": {"agree": 3, "disagree": 0}, "on_each_pair's_order": {"agree": 2, "disagree": 0, "too_close_to_tell": 1}, "mean_difference": 0.16, "mean_absolute_difference_as_percent_of_the_mean_size": 1.6, "mean_absolute_difference_in_changes_between_members_as_percent_of_their_mean_size": 19.1}}}, {"quantity": "the threshold at 0 K of dissociative attachment, with the electron on what remains, in eV", "methods_and_checks": ["A threshold is the least energy that an electron has to bring for the parts at rest, with no barrier or resonance calculated, and a negative one means that the step gives out energy. Single points in PySCF, in a triple-zeta basis with diffuse functions (quadruple zeta for CCSD(T)), on ωB97X-D3(BJ) structures, with a shared spin–orbit shift and, unless the value is vertical, zero-point energy. A member may never have been made. Each ion has the lowest form that any start reached. Other isomers weren't searched for, and may lie lower. Thresholds of attachment aren't checked against measurements."], "members": [{"member": "e⁻ + GeHEt → GeH⁻ + C2H5", "ωB97M-V": 1.46, "PBE0-D3(BJ)": 1.24, "r²SCAN-D4": 0.98, "B2GP-PLYP-D3(BJ)": 1.43, "CCSD(T)": 1.39}, {"member": "e⁻ + GeHEt2 → GeHEt⁻ + C2H5", "ωB97M-V": 1.14, "PBE0-D3(BJ)": 1.12, "r²SCAN-D4": 0.94, "B2GP-PLYP-D3(BJ)": 1.19, "CCSD(T)": 1.16}, {"member": "e⁻ + GeHEt3 → GeHEt2⁻ + C2H5", "ωB97M-V": 1.87, "PBE0-D3(BJ)": 1.87, "r²SCAN-D4": 1.66, "B2GP-PLYP-D3(BJ)": 1.94, "CCSD(T)": 1.92}], "agreement": {"margin": 0.05, "all methods": {"on_each_member's_sign": {"agree": 3, "disagree": 0}, "on_each_pair's_order": {"agree": 2, "disagree": 0, "too_close_to_tell": 1}}, "PBE0-D3(BJ) against ωB97M-V": {"on_each_member's_sign": {"agree": 3, "disagree": 0}, "on_each_pair's_order": {"agree": 3, "disagree": 0}, "mean_difference": -0.08, "mean_absolute_difference_as_percent_of_the_mean_size": 5.4, "mean_absolute_difference_in_changes_between_members_as_percent_of_their_mean_size": 30.1}, "r²SCAN-D4 against ωB97M-V": {"on_each_member's_sign": {"agree": 3, "disagree": 0}, "on_each_pair's_order": {"agree": 2, "disagree": 0, "too_close_to_tell": 1}, "mean_difference": -0.297, "mean_absolute_difference_as_percent_of_the_mean_size": 19.9, "mean_absolute_difference_in_changes_between_members_as_percent_of_their_mean_size": 38.4}, "B2GP-PLYP-D3(BJ) against ωB97M-V": {"on_each_member's_sign": {"agree": 3, "disagree": 0}, "on_each_pair's_order": {"agree": 3, "disagree": 0}, "mean_difference": 0.03, "mean_absolute_difference_as_percent_of_the_mean_size": 3.4, "mean_absolute_difference_in_changes_between_members_as_percent_of_their_mean_size": 13.7}, "CCSD(T) against ωB97M-V": {"on_each_member's_sign": {"agree": 3, "disagree": 0}, "on_each_pair's_order": {"agree": 3, "disagree": 0}, "mean_difference": 0.0, "mean_absolute_difference_as_percent_of_the_mean_size": 3.1, "mean_absolute_difference_in_changes_between_members_as_percent_of_their_mean_size": 16.4}}}]}